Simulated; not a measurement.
{"formula": "SrPtZn11", "space_group": "C2/m", "property": "relaxed structure and formation energy", "method": {"name": "r²SCAN", "program": "dft", "known_error": "On alloys and other crystals with few anions or none in our tests, it missed measured formation enthalpies by 0.05 eV per atom and volumes by 1.5% on average. Its competing phases and elements may have used any of our builds. Put on one zero, their energies agreed within 0.13 meV per atom in nine of ten, but about one magnetic run in fifty ended in another state."}, "notes": ["A learned potential took the relaxation's first steps, and DFT finished it. No distortion of lower symmetry was looked for, except any that an order of spins or orbitals brings, so the crystal may be unstable against one.", "The values with spin–orbit coupling rest on a further run, with no atom moved. All the others leave it out.", "The hull is built from a list of measured and predicted phases of these elements, in the same method. Most of those were relaxed by a learned potential and then loosely by DFT, which in a few left the potential's cell as it was.", "In our tests the cohesive energies of 22 transition metals missed by 0.4 eV per atom on average, and a compound carries its elements' errors in proportion.", "The states at the Fermi level are averaged over about 0.1 eV.", "A label such as Zn1 counts that element's sites, in the structure's order.", "The formation energy is relative to fcc Sr (ferromagnetic in r²SCAN, unlike the real metal; the moments lower that metal by about 8 meV per Sr atom), fcc Pt and hcp Zn.", "Our list of phases has no other structure of this formula, so none was compared."], "values": {"formation_energy_eV_per_atom": -0.245, "energy_above_hull_meV_per_atom": 70, "cohesive_energy_eV_per_atom": 2.07, "band_gap_eV": 0.0, "states_at_fermi_level_per_eV_per_atom": 0.33, "unenhanced_sommerfeld_coefficient_mJ_per_K2_per_mol_of_atoms": 0.78, "density_g_per_cm3": 8.0, "volume_Å3_per_atom": 16.0, "magnetic_order": "none", "formation_energy_with_spin_orbit_eV_per_atom": -0.241, "band_gap_with_spin_orbit_eV": 0.0, "states_at_fermi_level_with_spin_orbit_per_eV_per_atom": 0.33, "dimensions_of_bonding": 3, "is_polar": false, "nearest_neighbours_Å": {"Pt–Zn": 2.56, "Zn–Zn": 2.56, "Sr–Zn": 3.21}, "neighbours": {"Sr": "18 Zn at 3.21 to 3.45 Å and 2 Pt at 3.41 Å", "Pt": "10 Zn (2 at 2.56, 4 at 2.62 and 4 at 2.73 Å) and 2 Sr at 3.41 Å [icosahedron]", "Zn1": "2 Pt at 2.56 Å, 8 Zn (4 at 2.61 and 4 at 2.79 Å) and 2 Sr at 3.42 Å [icosahedron]", "Zn2": "10 Zn at 2.56 to 2.79 Å and 2 Sr at 3.45 Å [icosahedron]", "Zn3": "9 Zn at 2.57 to 3.02 Å, 1 Pt at 2.62 Å and 2 Sr at 3.30 and 3.32 Å [distorted icosahedron]", "Zn4": "12 Zn at 2.60 to 3.22 Å, 1 Pt at 2.73 Å and 1 Sr at 3.21 Å"}, "lowest_mixture_of_other_formulas": [{"formula": "Sr4Zn51", "space_group": "R-3", "share_of_atoms": 0.717, "formation_energy_eV_per_atom": -0.219, "structure_is_from": "the Materials Project"}, {"formula": "SrPt2Zn4", "space_group": "P4_2/mnm", "share_of_atoms": 0.173, "formation_energy_eV_per_atom": -0.633, "structure_is_by_analogy": true}, {"formula": "PtZn3", "space_group": "I4/mmm", "share_of_atoms": 0.11, "formation_energy_eV_per_atom": -0.441, "structure_is_from": "the Materials Project"}], "energy_above_that_mixture_meV_per_atom": 70}, "structure": {"cell": {"a": 5.111, "b": 12.836, "c": 6.821, "beta": 111.65}, "sites": [["Sr", "2a", 0, 0, 0], ["Pt", "2c", 0, 0, 0.5], ["Zn", "2d", 0, 0.5, 0.5], ["Zn", "4e", 0.25, 0.25, 0], ["Zn", "8j", 0.1159, 0.3822, 0.2305], ["Zn", "8j", 0.1692, 0.1772, 0.3582]], "relaxed_in": "r²SCAN", "before_relaxation": {"source": "a calculated one from the Alexandria database", "space_group": "C2/m", "cell": {"a": 5.23, "b": 12.968, "c": 6.876, "beta": 111.56}, "sites": [["Sr", "2a", 0, 0, 0], ["Pt", "2c", 0, 0, 0.5], ["Zn", "2d", 0, 0.5, 0.5], ["Zn", "4e", 0.25, 0.25, 0], ["Zn", "8j", 0.1126, 0.3852, 0.2252], ["Zn", "8j", 0.1658, 0.1766, 0.3585]]}}, "notes_on_the_results": {"notes": ["No lower state came from starting with parallel spins."]}, "run_times": {"relaxation_and_ground_state": ["The learned potential PET-MAD, first guess at the structure, which DFT may not use (13 atoms): 14 s on 4 vCPUs (AMD EPYC).", "r²SCAN single point, 2 runs (13 atoms): 16 s (48 k-points, spin-polarised) and 19 s (192 k-points, light settings) on 4 vCPUs (AMD EPYC).", "r²SCAN single point, 3 runs (13 atoms): from 12 s (192 k-points, spin-polarised, light settings) to 15 s (450 k-points) on 16 vCPUs (AMD EPYC), summing to 41 s.", "r²SCAN relaxation (13 atoms, 192 k-points, 5 steps): 14 s on 16 vCPUs (AMD EPYC).", "r²SCAN single point with band energies (13 atoms, 240 k-points, bands at 338 k-points): 18 s on 16 vCPUs (AMD EPYC).", "r²SCAN single point with density of states (13 atoms, 108 k-points, 864-point k-mesh for the density of states): 12 s on 16 vCPUs (AMD EPYC).", "r²SCAN+SOC single point with density of states (13 atoms, 108 k-points, 864-point k-mesh for the density of states): 77 s on 16 vCPUs (AMD EPYC).", "Together these used 46 vCPU-minutes."]}}